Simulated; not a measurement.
{"formula": "CdBeSe2", "space_group": "Pmn2_1", "property": "Bader charges", "method": {"name": "r²SCAN, with Bader's analysis of the density", "program": "our DFT code", "known_error": "In our tests on over 100 crystals, our DFT code's and VASP's mean charges of an element differed by 0.01 e in the median, and by about 0.3 e at most, in perchlorates, where our DFT code's match a calculation with all the electrons."}, "notes": ["Sites are numbered by element in the order of the structure's list, and are given only where an element's atoms differ by 0.05 e or more.", "A Bader charge is not an oxidation state: in a salt it's usually smaller, and in an alloy it also counts how the atoms share the space.", "Our own script averages the atoms' charges, and gives any maximum of the density on a bond between two like atoms of a non-metal or metalloid to those atoms.", "The remaining notes are on the crystal's structure and ground state.", "The gap in r²SCAN is typically 20 to 30% too narrow, by our tests."], "values": {"mean_charges_e": {"Cd": 0.81, "Be": 1.64, "Se": -1.22}, "charges_of_unlike_sites_e": {"Se1": -1.4, "Se2": -1.04}, "mean_basin_volumes_Å3": {"Cd": 20.9, "Be": 2.5, "Se": 32.8}}, "structure": {"cell": {"a": 3.918, "b": 8.101, "c": 5.614}, "sites": [["Cd", "2a", 0, 0.1479, 0], ["Be", "2a", 0, 0.6087, 0.001], ["Se", "2a", 0, 0.4086, 0.2799], ["Se", "2a", 0, 0.8492, 0.1897]], "relaxed_in": "r²SCAN", "starting_structure": "a calculated one from the Alexandria database"}, "ground_state": {"method": "r²SCAN", "program": "our DFT code", "energy_above_hull_meV_per_atom": 57, "magnetic_order": "none"}, "run_times": {"this_property": ["Our DFT code, r²SCAN single point with Bader charges (8 atoms, 210 k-points): 20 s on 4 vCPUs (AMD EPYC)."]}}